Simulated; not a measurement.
{"formula": "Cu2MgO4", "space_group": "I4_1/a", "property": "lattice thermal conductivity", "of": {"temperature_K": 300}, "method": {"name": "the phonons' Boltzmann equation with three-phonon, four-phonon and isotope scattering, and wave-like tunnelling between branches, on forces from r²SCAN", "program": "The DFT code, phono3py 4.13 and FourPhonon 1.3, with our own scripts for the force constants", "known_error": "In our test of r²SCAN near 300 K on 44 crystals that are bonded in three dimensions, it lay typically 13% above single crystals' measured values and 50% above polycrystals', and one in ten was off by a factor of 2."}, "notes": ["The crystal is taken as perfectly ordered, and any mixing of its elements on one kind of site, as in a solid solution, would usually lower the conductivity, and greatly if their masses differ widely.", "The conductivity is a mean over directions, for the perfect lattice as it is at 0 K, whether or not that survives to this temperature.", "The force constants were fitted to the forces in 100 randomly displaced supercells, with Born charges found by perturbation theory with r²SCAN.", "The strongest bonds set the cubic forces' share, which says little of a loosely held atom.", "The carriers' medians are weighted by the heat that each mode carries, and that of the free path needn't be the product of the other two. These medians follow whichever modes still carry the heat, so more scattering can raise them.", "Branches are counted from the lowest at each wavevector.", "The phonons' mesh has 490 wavevectors, and a listed mode's share of the heat is that of all its equivalent wavevectors together. The modes nearest Γ also stand for the longer waves that the mesh misses, so their shares, and those of the lowest frequencies, depend on the mesh.", "Tunnelling between branches is in the conductivity, and is left out of the shares of the heat and of the medians.", "The grains' walls are taken to scatter every phonon.", "Wavevectors q are in the reciprocal axes of the conventional cell.", "The remaining notes are on the crystal's structure and ground state.", "In our tests on oxides and fluorides of Cu or Ag that is beyond divalent, the gap in r²SCAN was typically 45 to 65% narrower than HSE06's, which may itself be too wide."], "structure": {"origin_choice": 2, "cell": {"a": 5.368, "c": 9.313}, "sites": [["Cu", "8c", 0, 0, 0], ["Mg", "4b", 0, 0.25, 0.625], ["O", "16f", 0.1569, 0.0468, 0.8272]], "relaxed_in": "r²SCAN", "starting_structure": "a calculated one from the Alexandria database"}, "values": {"conductivity_W_per_m_K": 6.1, "conductivity_by_axis_W_per_m_K": {"a": 6.2, "b": 6.2, "c": 5.8}, "isotopically_pure_conductivity_W_per_m_K": 6.1, "conductivity_in_100_nm_grains_W_per_m_K": 4.6, "frequency_below_which_heat_is_carried_in_100_nm_grains_cm-1": {"50%": 97, "90%": 304}, "percent_of_heat_by_the_lowest_three_branches_in_100_nm_grains": 69, "lattice_thermal_diffusivity_mm2_per_s": 1.9, "isochoric_heat_capacity_MJ_per_m3_K": 3.21, "heat_carriers": {"median_free_path_nm": 26, "median_speed_km_per_s": 3.5, "median_lifetime_ps": 5.9, "percent_of_heat_capacity_that_carries_half_the_heat": 0.92}, "frequency_below_which_heat_is_carried_cm-1": {"50%": 78, "90%": 227}, "percent_of_heat_by_frequency_cm-1": {"0 to 50": 22, "50 to 100": 42, "100 to 150": 15, "150 to 200": 8, "200 to 250": 5, "250 to 300": 1, "300 to 350": 2, "350 to 400": 1, "over 400": 5}, "percent_of_heat_by_branch": {"1": 29, "2": 28, "3": 20, "4": 1, "5": 1, "6": 1, "7 to 42": 20}, "modes_that_carry_the_most_heat": [{"branch": 3, "at": "q = (1/7, 0, 0)", "equivalent_wavevectors": 4, "frequency_cm-1": 60, "speed_km_per_s": 6.6, "lifetime_ps": 15, "percent_of_heat": 5.9}, {"branch": 2, "at": "q = (1/7, 0, 0)", "equivalent_wavevectors": 4, "frequency_cm-1": 32, "speed_km_per_s": 3.6, "lifetime_ps": 36, "percent_of_heat": 4.1}, {"branch": 3, "at": "q = (1/7, 0, 1/5)", "equivalent_wavevectors": 8, "frequency_cm-1": 76, "speed_km_per_s": 6.3, "lifetime_ps": 7.1, "percent_of_heat": 4.0}, {"branch": 2, "at": "q = (1/7, 1/7, 0)", "equivalent_wavevectors": 4, "frequency_cm-1": 49, "speed_km_per_s": 4.4, "lifetime_ps": 24, "percent_of_heat": 3.4}, {"branch": 1, "at": "q = (1/7, 0, 0)", "equivalent_wavevectors": 4, "frequency_cm-1": 27, "speed_km_per_s": 3.7, "lifetime_ps": 22, "percent_of_heat": 2.7}, {"branch": 1, "at": "q = (1/7, 0, 1/5)", "equivalent_wavevectors": 8, "frequency_cm-1": 37, "speed_km_per_s": 3.4, "lifetime_ps": 16, "percent_of_heat": 2.7}, {"branch": 2, "at": "q = (0, 0, 1/5)", "equivalent_wavevectors": 2, "frequency_cm-1": 26, "speed_km_per_s": 3.5, "lifetime_ps": 59, "percent_of_heat": 2.3}, {"branch": 1, "at": "q = (0, 0, 1/5)", "equivalent_wavevectors": 2, "frequency_cm-1": 26, "speed_km_per_s": 3.5, "lifetime_ps": 59, "percent_of_heat": 2.3}], "heat_capacity_weighted_anharmonic_linewidth_percent_of_frequency": 2.2, "cubic_forces_at_classical_thermal_displacements_percent_of_harmonic": 14, "four_phonon_percent_of_heat_carrying_phonons_scattering": 13, "tunnelling_percent_of_conductivity": 7}, "ground_state": {"method": "r²SCAN", "program": "dft", "energy_above_hull_meV_per_atom": 12, "magnetic_order": "none"}, "notes_on_the_results": {"notes": ["The conductivity would be 17% higher without four-phonon scattering, and unchanged in the relaxation-time approximation.", "Our own correction for the longest sound waves, which phono3py's mesh samples poorly, gives 14% of the conductivity.", "Tunnelling isn't calculated again for the mean values without four-phonon scattering, with one isotope of each element and in grains, but is held at 0.45 W/(m K).", "By the fitted force constants, the lowest optical mode at Γ is 128 cm⁻¹, moving the atoms mostly along c, with 86% of its kinetic energy on Mg and 10% on Cu; and the lowest mode of the waves that double the cell, at the zone-boundary point q = (0, 0, 1), is 78 cm⁻¹, with 50% of its kinetic energy on Cu, 37% on O and 13% on Mg.", "A separate calculation of its harmonic spectrum, by frozen waves, found no imaginary mode at its own wavevectors."]}, "run_times": {"this_property": ["Drawing of randomly displaced supercells: 4 s on 4 vCPUs (AMD EPYC).", "r²SCAN single point, 100 runs: from 10 s (42 atoms, 18 k-points) to 38 s (70 atoms, 24 k-points) on 16 vCPUs, summing to 28 min.", "r²SCAN single point, 4 runs (42 atoms, 12 k-points): 20 to 28 s each on 4 vCPUs (AMD EPYC), summing to 1.7 min.", "r²SCAN DFPT permittivity and Born charges with their ground state (14 atoms, 6×6×6 k-mesh, further k-points of its own for the field's response): 14 s on 16 vCPUs (AMD EPYC).", "phono3py and FourPhonon, phonon Boltzmann transport with three-phonon scattering and randomly sampled four-phonon processes, after a fit of force constants to given forces (14 atoms, 490 three-phonon q-points): 3.4 min on 16 vCPUs (Intel Xeon).", "Together these used 8.5 vCPU-hours."]}}